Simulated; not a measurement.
{"series": "Guests put into the same voids of amorphous Ni₅₀Zr₅₀, in which only the guest changes", "guest": "B", "host": "amorphous Ni₅₀Zr₅₀", "what": "One extra B atom, put in turn into each cell's roomiest void and the roomiest that lies 4.5 Å or more from that, and the lowest way that was found out of the place in which it comes to rest. That can be the site of a host atom, which it has pushed away. These are single hops, often uphill or with neighbours moving too, and not a path across the film.", "method": "Plane-wave PAW DFT in our DFT code, in neutral cells at the host's own lattice, with a Gaussian smearing of 0.1 eV and no vibrational terms. r²SCAN relaxed the atoms to about 0.025 eV/Å, and ran climbing-image elastic bands to 0.06, at the one k-point (¼, ¼, ¼) and without the program's default test that a top has only one unstable direction. Its energies are single points with a search for lower electronic states, on a shifted 2×2×2 mesh, with a smooth cutoff centred on 510 eV, and are extrapolated to no smearing. PBEsol and RPBE have the same structures, scaled to the host's volume in that functional, with no relaxation or search of their own, so a very low barrier can come out negative. They start from r²SCAN's state, or for a foreign guest from V to Ni afresh, with a moment on it.", "search": "The learned potential PET-MAD-S 1.6 let the guest fall, up to six times, to any lower state that it found within 2 Å or behind a barrier under 0.3 eV. It then pulled it in up to 16 directions until it rested in a well 2 Å or more away, and relaxed up to six of those paths. r²SCAN ran up to four of the lowest. From r²SCAN's start, another learned potential then made bands to up to 32 points around the guest, and r²SCAN ran up to three of the lowest. Where r²SCAN met a lower start, both searches proposed again from there, for up to six rounds in all. r²SCAN's lowest band from the last start that moves the guest 1.8 Å or more is given, with any that ends in a well preferred.", "definitions": "The solution energy is the cell's with the guest, less the host's and that of an atom of the guest's element. Where the host relaxed to a lower state once the guest was taken out, that state is the reference (host_settled_by_eV). The barrier is the path's top over its start, and the top over the element is the sum of those two. Any settling of the glass along the path counts in its top and end. An element's reference is its crystal, relaxed in each functional: α-rhombohedral B. A rate is (kT/h) exp(−barrier/kT), with that prefactor assumed, for a guest that is already at the start. It ignores the hop back, and so is no rate of diffusion. Neighbours lie within 0.45 Å of the sum of the two covalent radii. Charges and volumes are Bader's, and are null where the program warned of unstable basins at or beside the guest, and for Be, whose charges proved erratic. Moments are Hirshfeld's, and in a host that is otherwise no magnet a small one on the cell alone may be an artefact. atoms_near lists those within 3.6 Å of the guest, by their x, y and z from it in Å. band is at the one k-point, and gives each image's distance of the guest from its start in Å, and its energy in eV. Of the other bands, an unfinished one was usually stopped as too high, so its top is no saddle, and one to no well ends under 0.05 eV below its top. band's_warnings are the program's own codes. estimated_change_at_a_relaxed_volume_eV comes from the pressures and the bulk modulus, and isn't included in any value.", "lab_check": "This missed its check. In 16 scored cases in glasses of metals alone, the main method's mean barrier was on average 48% from the measured activation energy of diffusion (Hahn et al., 1987; Dörner and Mehrer, 1991; Sharma et al., 1994; Faupel et al., 2003; Rigoni et al., 2024), and too low in all, where our mark was 20%. So these single hops' barriers and rates shouldn't be taken for those of long-range diffusion. Changes between guests in one glass were off by a mean of 0.18 eV, or 65% of their measured size, and 8 of the 8 over 0.3 eV had the right sign. Ag's mean barrier in CuZr was 32% over a doubtful measurement that we had set aside beforehand. No solution energy was checked.", "known_errors": "Sites differ, so in nitrides and carbides a case's mean solution energy has a standard error of about 0.24 eV (34% of its typical size), and its mean barrier one of 0.23 eV (18%). In other hosts those are 0.16 eV (26%) and 0.18 eV (16%). A missed path leaves a barrier too high, and a missed site leaves a solution energy too high and usually its barrier too low. A settling of the glass that no run exposed counts as binding, and leaves a solution energy too low. The later rounds of the search lowered the first round's top by over 0.1 eV in 161 of 791 voids. In 5% of hops the motion across the top is chiefly the host's, so the barrier of the guest's own step may differ. In 15 cases, a search twice as hard from another seed moved 90 solution energies by a mean of 0.24 eV (31% of their mean size): 22 down and 14 up by over 0.1 eV, and at worst by 2.0. It moved 88 barriers by a mean of 0.29 eV (22% of their mean size): 22 down and 24 up by over 0.1 eV, and at worst by 2.5. It moved those 15 cases' mean barriers by a mean of 0.16 eV (12% of their mean size). Going from the one k-point to the mesh moved 1309 barriers of voids and vacancies by a mean of 0.05 eV (5% of their mean size), and a 3×3×3 mesh then moved 16 voids' barriers by a mean of 0.02 eV (1% of their mean size). VASP's r²SCAN, on the same structures, differed from 23 barriers by a mean of 0.005 eV (0.5% of their mean size). The test of a top's order left 13 voids' barriers unchanged, 12 of them in metallic glasses. Three more, in trial cells of nitrides, gave no comparison, as the repeat found a lower start. No larger cell was tried.", "the_host": {"cells": "3 periodic cells with no surface, chosen from four or five for a low energy and no strong Bragg peak, though so small a cell can be partly ordered or demixed. Learned potentials quenched them from the melt (NEP89, under 1 GPa, at about 1, 20 and 30 K/ps). The learned PET-MAD-S 1.6 annealed each briefly and kept whichever of 380 or more local disturbances, swaps of unlike atoms among them, lowered it, and r²SCAN relaxed it to about zero stress. Such a glass can still settle further, and a deposited film can be more porous, less pure or crystalline.", "atoms_in_a_cell": {"Ni": 50, "Zr": 50}, "in_r²SCAN_without_spin": {"density_g_cm3": 7.52, "one_cell's_rough_bulk_modulus_GPa": 140, "states_at_the_Fermi_level_per_eV_and_atom": 0.84, "mean_Bader_charges_e": {"Ni": -1.28, "Zr": 1.28}}}, "over_the_voids": {"solution_energy_eV": {"count": 6, "mean": {"r²SCAN": -1.01, "PBEsol": -0.96, "RPBE": -0.87}, "r²SCAN's_range": [-1.22, -0.72], "r²SCAN's_standard_error": 0.08, "methods'_agreement_beyond_0.05_eV": {"on_each_member's_sign": {"agree": 6, "disagree": 0}, "on_each_pair's_order": {"agree": 13, "disagree": 0, "too_close_to_tell": 2}}}, "barrier_eV": {"count": 6, "mean": {"r²SCAN": 0.88, "PBEsol": 0.86, "RPBE": 0.84}, "r²SCAN's_range": [0.66, 1.14], "r²SCAN's_standard_error": 0.09, "methods'_agreement_beyond_0.05_eV": {"on_each_member's_sign": {"agree": 6, "disagree": 0}, "on_each_pair's_order": {"agree": 11, "disagree": 0, "too_close_to_tell": 4}}}, "top_over_the_element_eV": {"count": 6, "mean": {"r²SCAN": -0.12, "PBEsol": -0.09, "RPBE": -0.03}, "r²SCAN's_range": [-0.55, 0.08], "r²SCAN's_standard_error": 0.1, "methods'_agreement_beyond_0.05_eV": {"on_each_member's_sign": {"agree": 2, "disagree": 0, "too_close_to_tell": 4}, "on_each_pair's_order": {"agree": 11, "disagree": 2, "too_close_to_tell": 2}}}}, "voids": [{"cell": 1, "solution_energy_eV": {"r²SCAN": -1.2, "PBEsol": -1.17, "RPBE": -1.01}, "barrier_eV": {"r²SCAN": 0.66, "PBEsol": 0.66, "RPBE": 0.62}, "top_over_the_element_eV": {"r²SCAN": -0.55, "PBEsol": -0.51, "RPBE": -0.38}, "end_over_start_eV": {"r²SCAN": 0.32, "PBEsol": 0.37, "RPBE": 0.32}, "barrier_in_VASP_on_the_same_structures_eV": {"r²SCAN": 0.66}, "log10_of_the_hop's_rate_per_s": {"100 °C": {"r²SCAN": 4.0, "PBEsol": 4.0, "RPBE": 4.5, "spread": 0.5}, "400 °C": {"r²SCAN": 8.2, "PBEsol": 8.2, "RPBE": 8.5, "spread": 0.3}}, "in_r²SCAN": {"start's_distance_from_the_void_Å": 0.7, "at_the_start": {"neighbours": {"Ni": {"count": 4, "shortest_Å": 1.97, "mean_Å": 2.07}, "Zr": {"count": 4, "shortest_Å": 2.48, "mean_Å": 2.59}}, "charge_e": -0.87, "volume_Å³": 10.6, "moment_μB": 0.0, "atoms_near": "Ni -1.18 -0.70 1.42; Ni 0.53 -2.01 -0.07; Ni -1.72 1.06 -0.55; Ni 2.10 -0.08 -0.39; Zr 0.41 0.32 -2.42; Zr 1.52 0.04 2.06; Zr 0.46 2.59 -0.24; Zr -1.95 -1.58 -0.97; Zr -1.46 1.61 2.28"}, "host_atoms_displaced_over_1_Å_at_the_start": {}, "rise_in_the_cell's_pressure_on_insertion_GPa": 0.4, "estimated_change_at_a_relaxed_volume_eV": {"solution_energy": -0.01, "barrier": 0.0}, "at_the_top": {"neighbours": {"Ni": {"count": 3, "shortest_Å": 1.99, "mean_Å": 2.0}, "Zr": {"count": 5, "shortest_Å": 2.53, "mean_Å": 2.72}}, "charge_e": -0.75, "volume_Å³": 11.3, "moment_μB": 0.0, "atoms_near": "Ni 1.75 0.87 -0.40; Ni -0.61 -1.90 0.15; Ni -1.55 0.21 1.27; Zr 0.97 1.01 2.11; Zr 1.29 -1.48 -1.68; Zr -0.18 1.26 -2.31; Zr -2.52 -0.72 -1.07; Ni -2.20 1.91 -0.58; Zr 2.26 -1.58 1.24; Zr -0.57 -2.00 2.67; Zr -0.13 3.58 -0.17; Ni -0.60 -1.09 -3.37"}, "moving_most_across_the_top": "the guest", "at_the_end": {"neighbours": {"Ni": {"count": 3, "shortest_Å": 1.97, "mean_Å": 1.99}, "Zr": {"count": 4, "shortest_Å": 2.33, "mean_Å": 2.46}}, "charge_e": -1.13, "volume_Å³": 11.2, "moment_μB": 0.0}, "jump_Å": 2.24, "neighbours_left_behind": 4, "other_atoms_that_moved_over_1_Å": ["Ni 1.3", "Ni 1.1"], "band": [[0.0, 0.0], [0.4, 0.41], [1.1, 0.62], [1.6, 0.31], [1.7, 0.13], [1.9, 0.35], [2.1, 0.47], [2.2, 0.37], [2.2, 0.31]], "band's_warnings": ["neb_end_point"], "other_bands'_tops_eV": ["1.29", "1.57 (unfinished)", "1.72 (unfinished)"], "moved_with_spin": false, "rise_in_the_cell's_pressure_from_start_to_top_GPa": 0.11}}, {"cell": 1, "solution_energy_eV": {"r²SCAN": -0.91, "PBEsol": -0.81, "RPBE": -0.77}, "barrier_eV": {"r²SCAN": 0.99, "PBEsol": 0.85, "RPBE": 0.84}, "top_over_the_element_eV": {"r²SCAN": 0.08, "PBEsol": 0.04, "RPBE": 0.07}, "end_over_start_eV": {"r²SCAN": 0.05, "PBEsol": -0.1, "RPBE": 0.03}, "log10_of_the_hop's_rate_per_s": {"100 °C": {"r²SCAN": -0.5, "PBEsol": 1.4, "RPBE": 1.6, "spread": 2.1}, "400 °C": {"r²SCAN": 5.7, "PBEsol": 6.8, "RPBE": 6.9, "spread": 1.2}}, "in_r²SCAN": {"start's_distance_from_the_void_Å": 0.2, "at_the_start": {"neighbours": {"Ni": {"count": 3, "shortest_Å": 1.99, "mean_Å": 2.02}, "Zr": {"count": 4, "shortest_Å": 2.36, "mean_Å": 2.43}}, "charge_e": -1.09, "volume_Å³": 11.2, "moment_μB": 0.0, "atoms_near": "Ni -0.46 0.88 1.73; Ni 0.40 -1.80 -0.85; Ni 0.21 2.00 -0.30; Zr 2.14 -0.05 0.99; Zr -2.41 -0.11 -0.40; Zr 0.85 0.37 -2.26; Zr -0.71 -1.76 1.62; Ni -1.30 -1.29 -2.66; Ni 1.35 2.35 2.09"}, "host_atoms_displaced_over_1_Å_at_the_start": {}, "rise_in_the_cell's_pressure_on_insertion_GPa": 0.67, "estimated_change_at_a_relaxed_volume_eV": {"solution_energy": -0.02, "barrier": 0.01}, "at_the_top": {"neighbours": {"Ni": {"count": 3, "shortest_Å": 1.92, "mean_Å": 1.99}, "Zr": {"count": 4, "shortest_Å": 2.39, "mean_Å": 2.51}}, "charge_e": -0.9, "volume_Å³": 10.8, "moment_μB": 0.0, "atoms_near": "Ni 1.49 -1.20 -0.19; Ni -0.68 0.04 -1.89; Ni 0.28 1.66 1.15; Zr -2.13 1.00 0.45; Zr -0.10 -0.83 2.27; Zr 1.73 1.27 -1.30; Zr -0.63 -2.56 -0.66; Ni -2.56 -1.83 0.84; Zr 2.76 1.02 1.75"}, "moving_most_across_the_top": "Ni, 2.0 Å from the guest", "at_the_end": {"neighbours": {"Ni": {"count": 2, "shortest_Å": 1.99, "mean_Å": 2.1}, "Zr": {"count": 6, "shortest_Å": 2.51, "mean_Å": 2.62}}, "charge_e": -1.33, "volume_Å³": 13.8, "moment_μB": 0.0}, "jump_Å": 3.07, "neighbours_left_behind": 4, "other_atoms_that_moved_over_1_Å": ["Ni 1.7", "Zr 1.4", "Ni 1.1"], "band": [[0.0, 0.0], [0.3, 0.35], [0.6, 0.8], [0.9, 0.95], [1.2, 1.0], [1.8, 0.73], [2.2, 0.34], [2.3, 0.37], [3.0, 0.15], [3.1, 0.05], [3.1, -0.02]], "other_bands'_tops_eV": ["1.22", "1.22 (unfinished)", "1.29 (unfinished)", "1.40 (unfinished)", "1.43 (unfinished)"], "moved_with_spin": false, "rise_in_the_cell's_pressure_from_start_to_top_GPa": -0.12}}, {"cell": 2, "solution_energy_eV": {"r²SCAN": -1.22, "PBEsol": -1.17, "RPBE": -1.08}, "barrier_eV": {"r²SCAN": 1.08, "PBEsol": 1.01, "RPBE": 1.06}, "top_over_the_element_eV": {"r²SCAN": -0.14, "PBEsol": -0.15, "RPBE": -0.02}, "end_over_start_eV": {"r²SCAN": 0.87, "PBEsol": 0.85, "RPBE": 0.87}, "log10_of_the_hop's_rate_per_s": {"100 °C": {"r²SCAN": -1.7, "PBEsol": -0.8, "RPBE": -1.5, "spread": 0.9}, "400 °C": {"r²SCAN": 5.1, "PBEsol": 5.6, "RPBE": 5.2, "spread": 0.5}}, "in_r²SCAN": {"start's_distance_from_the_void_Å": 0.5, "at_the_start": {"neighbours": {"Ni": {"count": 2, "shortest_Å": 2.05, "mean_Å": 2.17}, "Zr": {"count": 6, "shortest_Å": 2.41, "mean_Å": 2.56}}, "charge_e": -1.49, "volume_Å³": 13.5, "moment_μB": 0.0, "atoms_near": "Ni 0.98 0.69 1.66; Ni 0.15 -1.90 -1.27; Zr -2.24 -0.50 -0.73; Zr 0.25 0.41 -2.41; Zr -0.86 2.33 -0.17; Zr 2.51 -0.08 -0.23; Zr 0.58 -2.14 1.29; Ni 1.68 2.23 -0.56; Zr -1.75 0.38 2.28"}, "host_atoms_displaced_over_1_Å_at_the_start": {}, "rise_in_the_cell's_pressure_on_insertion_GPa": 0.36, "estimated_change_at_a_relaxed_volume_eV": {"solution_energy": 0.0, "barrier": 0.0}, "at_the_top": {"neighbours": {"Ni": {"count": 3, "shortest_Å": 1.94, "mean_Å": 2.05}, "Zr": {"count": 3, "shortest_Å": 2.4, "mean_Å": 2.51}}, "charge_e": -0.91, "volume_Å³": 12.4, "moment_μB": 0.0, "atoms_near": "Ni 1.04 -1.12 1.19; Ni 0.07 1.86 0.94; Ni 1.05 1.11 -1.46; Zr -1.58 1.43 -1.09; Zr 1.79 -1.30 -1.18; Zr -2.01 -0.73 1.53; Zr 2.72 1.11 0.88; Zr 0.03 0.63 3.21; Zr -0.38 -0.72 -3.22; Zr -2.58 -1.67 -1.37; Zr 0.11 -3.53 0.49"}, "moving_most_across_the_top": "the guest", "at_the_end": {"neighbours": {"Ni": {"count": 3, "shortest_Å": 1.93, "mean_Å": 2.03}, "Zr": {"count": 5, "shortest_Å": 2.51, "mean_Å": 2.63}}, "charge_e": -0.87, "volume_Å³": 11.8, "moment_μB": 0.0}, "jump_Å": 2.1, "neighbours_left_behind": 4, "other_atoms_that_moved_over_1_Å": ["Ni 1.1"], "band": [[0.0, 0.0], [0.2, 0.08], [0.6, 0.4], [1.1, 0.81], [1.5, 1.03], [1.9, 0.92], [2.1, 0.84]], "other_bands'_tops_eV": ["1.27 (unfinished)", "1.27 (unfinished)", "1.27 (unfinished)", "1.40 (unfinished)", "1.50 (unfinished)"], "moved_with_spin": false, "rise_in_the_cell's_pressure_from_start_to_top_GPa": 0.05}}, {"cell": 2, "solution_energy_eV": {"r²SCAN": -0.72, "PBEsol": -0.68, "RPBE": -0.62}, "barrier_eV": {"r²SCAN": 0.75, "PBEsol": 0.81, "RPBE": 0.76}, "top_over_the_element_eV": {"r²SCAN": 0.03, "PBEsol": 0.13, "RPBE": 0.14}, "end_over_start_eV": {"r²SCAN": 0.5, "PBEsol": 0.5, "RPBE": 0.47}, "log10_of_the_hop's_rate_per_s": {"100 °C": {"r²SCAN": 2.8, "PBEsol": 2.0, "RPBE": 2.6, "spread": 0.8}, "400 °C": {"r²SCAN": 7.5, "PBEsol": 7.1, "RPBE": 7.4, "spread": 0.4}}, "in_r²SCAN": {"start's_distance_from_the_void_Å": 0.4, "at_the_start": {"neighbours": {"Ni": {"count": 2, "shortest_Å": 2.04, "mean_Å": 2.12}, "Zr": {"count": 5, "shortest_Å": 2.3, "mean_Å": 2.44}}, "charge_e": -1.47, "volume_Å³": 13.6, "moment_μB": 0.0, "atoms_near": "Ni -1.99 0.06 -0.48; Ni 0.97 0.39 1.94; Zr -0.49 -1.82 1.33; Zr -0.04 2.14 -1.06; Zr 2.39 -0.24 -0.18; Zr 0.04 -1.40 -2.06; Zr -1.50 1.24 1.73; Ni -1.39 0.53 -2.76; Ni 2.49 2.34 -1.04; Ni 2.36 -2.05 1.74"}, "host_atoms_displaced_over_1_Å_at_the_start": {}, "rise_in_the_cell's_pressure_on_insertion_GPa": 0.43, "estimated_change_at_a_relaxed_volume_eV": {"solution_energy": -0.01, "barrier": -0.01}, "at_the_top": {"neighbours": {"Ni": {"count": 2, "shortest_Å": 1.85, "mean_Å": 1.93}, "Zr": {"count": 3, "shortest_Å": 2.32, "mean_Å": 2.37}}, "charge_e": -1.08, "volume_Å³": 13.4, "moment_μB": 0.0, "atoms_near": "Ni -0.42 -1.01 1.50; Ni 0.89 0.86 -1.58; Zr 1.14 -1.78 -0.96; Zr 0.39 2.13 0.87; Zr -1.64 0.81 -1.65; Zr 1.96 -0.58 2.35; Zr -2.97 0.06 1.11; Zr 3.20 0.79 -0.53; Zr -1.85 -2.86 0.41"}, "moving_most_across_the_top": "the guest", "at_the_end": {"neighbours": {"Ni": {"count": 2, "shortest_Å": 1.92, "mean_Å": 1.97}, "Zr": {"count": 5, "shortest_Å": 2.28, "mean_Å": 2.49}}, "charge_e": -1.27, "volume_Å³": 12.5, "moment_μB": 0.0}, "jump_Å": 2.65, "neighbours_left_behind": 4, "other_atoms_that_moved_over_1_Å": [], "band": [[0.0, 0.0], [0.4, 0.15], [0.9, 0.25], [1.5, 0.46], [2.1], [2.5, 0.5], [2.6, 0.4]], "other_bands'_tops_eV": ["0.64", "1.10", "0.84 (unfinished)", "1.11 (unfinished)", "1.11 (unfinished)"], "moved_with_spin": false, "rise_in_the_cell's_pressure_from_start_to_top_GPa": 0.27}}, {"cell": 3, "solution_energy_eV": {"r²SCAN": -1.06, "PBEsol": -1.07, "RPBE": -0.95}, "barrier_eV": {"r²SCAN": 1.14, "PBEsol": 1.07, "RPBE": 1.03}, "top_over_the_element_eV": {"r²SCAN": 0.07, "PBEsol": 0.01, "RPBE": 0.08}, "end_over_start_eV": {"r²SCAN": 0.97, "PBEsol": 1.05, "RPBE": 0.9}, "log10_of_the_hop's_rate_per_s": {"100 °C": {"r²SCAN": -2.5, "PBEsol": -1.6, "RPBE": -1.1, "spread": 1.4}, "400 °C": {"r²SCAN": 4.6, "PBEsol": 5.1, "RPBE": 5.4, "spread": 0.8}}, "in_r²SCAN": {"start's_distance_from_the_void_Å": 0.0, "at_the_start": {"neighbours": {"Ni": {"count": 3, "shortest_Å": 2.06, "mean_Å": 2.15}, "Zr": {"count": 5, "shortest_Å": 2.43, "mean_Å": 2.47}}, "charge_e": -1.27, "volume_Å³": 11.9, "moment_μB": 0.0, "atoms_near": "Ni -2.06 0.13 -0.04; Ni 1.59 -1.44 -0.16; Ni -0.76 1.29 -1.68; Zr 1.92 0.90 -1.19; Zr -0.30 2.30 0.76; Zr -0.82 -2.10 0.94; Zr 1.37 0.17 2.07; Zr -0.52 -1.16 -2.20; Zr -2.29 0.35 2.66; Ni 1.92 -1.26 -2.73"}, "host_atoms_displaced_over_1_Å_at_the_start": {}, "rise_in_the_cell's_pressure_on_insertion_GPa": 0.43, "estimated_change_at_a_relaxed_volume_eV": {"solution_energy": -0.01, "barrier": 0.0}, "at_the_top": {"neighbours": {"Ni": {"count": 3, "shortest_Å": 1.91, "mean_Å": 2.04}, "Zr": {"count": 4, "shortest_Å": 2.37, "mean_Å": 2.49}}, "charge_e": -0.99, "volume_Å³": 11.6, "moment_μB": 0.0, "atoms_near": "Ni -1.48 0.94 0.77; Ni 0.54 1.36 -1.33; Ni -0.89 -2.04 -0.31; Zr 0.82 -1.42 1.70; Zr 1.24 -1.12 -1.73; Zr -1.81 -0.04 -1.77; Zr 0.81 2.15 1.32; Zr -2.80 -0.93 1.34; Zr 3.24 1.02 -0.14"}, "moving_most_across_the_top": "the guest", "at_the_end": {"neighbours": {"Ni": {"count": 3, "shortest_Å": 1.87, "mean_Å": 1.95}, "Zr": {"count": 4, "shortest_Å": 2.39, "mean_Å": 2.47}}, "charge_e": -0.94, "volume_Å³": 10.6, "moment_μB": 0.0}, "jump_Å": 2.25, "neighbours_left_behind": 4, "other_atoms_that_moved_over_1_Å": [], "band": [[0.0, 0.0], [0.1, 0.28], [0.1, 0.66], [0.8, 1.05], [1.3, 1.12], [1.6, 1.16], [2.2, 0.97], [2.2, 1.01]], "band's_warnings": ["neb_end_point"], "other_bands'_tops_eV": ["1.16", "1.33", "1.34", "1.35 (unfinished)", "1.45 (unfinished)"], "moved_with_spin": false, "rise_in_the_cell's_pressure_from_start_to_top_GPa": 0.04}}, {"cell": 3, "solution_energy_eV": {"r²SCAN": -0.92, "PBEsol": -0.86, "RPBE": -0.77}, "barrier_eV": {"r²SCAN": 0.68, "PBEsol": 0.77, "RPBE": 0.72}, "top_over_the_element_eV": {"r²SCAN": -0.24, "PBEsol": -0.09, "RPBE": -0.05}, "end_over_start_eV": {"r²SCAN": 0.15, "PBEsol": 0.28, "RPBE": 0.23}, "log10_of_the_hop's_rate_per_s": {"100 °C": {"r²SCAN": 3.8, "PBEsol": 2.5, "RPBE": 3.2, "spread": 1.3}, "400 °C": {"r²SCAN": 8.1, "PBEsol": 7.4, "RPBE": 7.7, "spread": 0.7}}, "in_r²SCAN": {"start's_distance_from_the_void_Å": 0.2, "at_the_start": {"neighbours": {"Ni": {"count": 3, "shortest_Å": 1.92, "mean_Å": 1.99}, "Zr": {"count": 4, "shortest_Å": 2.41, "mean_Å": 2.47}}, "charge_e": -0.96, "volume_Å³": 10.8, "moment_μB": 0.0, "atoms_near": "Ni 1.87 0.40 0.19; Ni 0.13 1.62 -1.18; Ni -1.33 -1.07 1.11; Zr -2.22 0.36 -0.87; Zr 0.44 -1.35 -2.00; Zr -0.46 1.52 1.88; Zr 1.14 -1.95 1.22; Ni 0.40 -0.68 3.27; Ni 2.04 1.25 2.68"}, "host_atoms_displaced_over_1_Å_at_the_start": {}, "rise_in_the_cell's_pressure_on_insertion_GPa": 0.51, "estimated_change_at_a_relaxed_volume_eV": {"solution_energy": -0.01, "barrier": -0.02}, "at_the_top": {"neighbours": {"Ni": {"count": 2, "shortest_Å": 1.9, "mean_Å": 1.97}, "Zr": {"count": 5, "shortest_Å": 2.38, "mean_Å": 2.69}}, "charge_e": -1.11, "volume_Å³": 13.6, "moment_μB": 0.0, "atoms_near": "Ni 1.22 0.84 1.20; Ni -0.44 1.95 -0.33; Zr -0.48 -1.55 -1.75; Zr 0.32 -1.67 1.91; Zr -2.60 0.48 -0.12; Zr 2.50 -1.24 -0.44; Zr -1.04 1.43 2.46; Zr 2.20 1.77 -1.19; Ni -2.32 -1.01 1.98; Zr -0.77 1.11 -2.92; Ni 0.80 -3.51 0.13"}, "moving_most_across_the_top": "the guest", "at_the_end": {"neighbours": {"Ni": {"count": 2, "shortest_Å": 2.01, "mean_Å": 2.04}, "Zr": {"count": 5, "shortest_Å": 2.33, "mean_Å": 2.48}}, "charge_e": -1.35, "volume_Å³": 12.7, "moment_μB": 0.0}, "jump_Å": 2.55, "neighbours_left_behind": 4, "other_atoms_that_moved_over_1_Å": [], "band": [[0.0, 0.0], [0.1, 0.05], [0.5, 0.34], [1.1, 0.63], [1.9, 0.49], [2.5, 0.38], [2.5, 0.15]], "other_bands'_tops_eV": ["0.63", "0.63", "1.11", "0.86 (unfinished)", "1.11 (unfinished)"], "moved_with_spin": false, "rise_in_the_cell's_pressure_from_start_to_top_GPa": 0.35}}], "run_times": ["a search for paths on the learned potential PET-MAD-S 1.6 (101 atoms): 1,727 s on 16 vCPUs (AMD EPYC).", "r²SCAN relaxations and elastic bands in our DFT code, for a guest in a void, 12 runs (101 atoms): 39 to 105 s each on one H100.", "searches for saddles and their ends with a learned potential, and not DFT, 6 runs (101 atoms): 111 to 194 s each on one shared H100.", "searches for lower electronic states, and single points in r²SCAN, PBEsol and RPBE, in our DFT code, 6 runs (101 atoms): 120 to 136 s each on one H100.", "r²SCAN relaxation of an element's crystal in our DFT code (12 atoms): 8 s on 8 vCPUs (AMD EPYC).", "PBEsol relaxation of an element's crystal in our DFT code (12 atoms): 7 s on 8 vCPUs (AMD EPYC).", "RPBE relaxation of an element's crystal in our DFT code (12 atoms): 7 s on 8 vCPUs (AMD EPYC).", "searches for lower electronic states, and single points in r²SCAN, PBEsol and RPBE, in our DFT code, 3 runs (100 atoms): 38 to 57 s each on one H200."]}